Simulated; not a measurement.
{"formula": "V2CrPd9", "space_group": "P4/mmm", "property": "magnetocrystalline anisotropy and orbital moments", "method": {"name": "r²SCAN with spin–orbit coupling, in the projected form, by second variation, summed by tetrahedra", "program": "dft", "known_error": "On 20 ferromagnetic metals in our tests, given their measured structures and orders, it had the measured easy direction for 16 and the anisotropy constant within a factor of two for 10, but another order can reverse its sign. r²SCAN has no unique form for spins that can tilt. On 60 random magnets with small cells, in the DFT code but with smearing, older PAW data and coarser k-meshes, the spin–orbit part in its multicollinear form, which we trust less, differed from the projected form's by a median of 21%, and had the other sign for 6. In the projected form, second variation came within 10% of self-consistent runs for 56 of the 58 of those that had both."}, "notes": ["In the calculated order, spins are opposed in all of the Cr–V pairs at 3.86 Å and in all of the Cr–Cr pairs at 3.87 Å. The real crystal's pattern can be another.", "The anisotropy is for 0 K, and includes the dipolar energy. We haven't tested the orbital moments against measurements.", "The remaining notes are on the crystal's structure and ground state.", "r²SCAN can give a metal moments that are too large, or that the real one lacks, and can choose the wrong order."], "structure": {"cell": {"a": 3.874, "c": 11.723}, "sites": [["V", "2g", 0, 0, 0.3296], ["Cr", "1a", 0, 0, 0], ["Pd", "1c", 0.5, 0.5, 0], ["Pd", "2e", 0, 0.5, 0.5], ["Pd", "2h", 0.5, 0.5, 0.3356], ["Pd", "4i", 0, 0.5, 0.1705]], "relaxed_in": "r²SCAN", "starting_structure": "a calculated one from the Alexandria database"}, "values": {"anisotropy_constant_MJ_per_m3": 0.011, "anisotropy_energy_meV_per_magnetic_atom": 0.004, "easy_axis": "c", "direction_is_clear_of_the_k_point_error": false, "orbital_moments_μB": {"spins along c": {"V": 0.003, "Cr": 0.002}, "spins along a": {"V": 0.007, "Cr": 0.005}}}, "ground_state": {"method": "r²SCAN", "program": "dft", "energy_above_hull_meV_per_atom": 0, "magnetic_order": "antiferromagnetic"}, "notes_on_the_results": {"notes": ["Spin–orbit coupling is added to the collinear state by second variation. In r²SCAN the spin moments within atomic spheres are V ±1.82, Cr ±3.52 μB. The magnetic atoms are taken to be those of V and Cr.", "The easy axis comes out as c. Spins at right angles to it, along a, cost 0.0040 meV per magnetic atom more, so K = 0.0108 MJ/m³, to within about 0.0249 from the k-points and how they are summed. K is too near its error, so which direction is easier isn't settled.", "In meV per magnetic atom, the energy along a less that along c is made of +0.0127 from spin–orbit coupling in second variation with smearing, −0.0106 from removing the smearing and +0.0018 from the dipolar fields between the atoms (without a sample's shape). Half the change in each element's spin–orbit energy is V +0.0059, Cr +0.0240, Pd −0.0081. That splits what two elements cause together equally between them, and would add up to the first part if second order were exact. Here the shares add up to +0.0218, which is far from it, so they are at best a rough guide to which element causes the anisotropy.", "Orbital moments are means over a site's atoms, projected on orthogonalised (Löwdin) atomic orbitals, in second variation, and positive where parallel to the atom's spin.", "The dipolar part is summed over the spin density of the run without spin–orbit coupling. It leaves out each atom's field on itself, taking an atom to be all the points that lie nearest to it. With touching spheres as the atoms, it would be +0.0021 meV per magnetic atom, in place of +0.0018.", "In its projected form, r²SCAN sees the spin density only along the direction that is being tested, so a tilt of the spins away from that direction has no exchange field.", "By the DFT code's own check, second variation's spin–orbit part may be off even in sign, through terms of higher order in the coupling or too coarse a k-mesh.", "The finest k-mesh has 1,176 points. The directions' energies are summed on it by tetrahedra, which have no smearing but converge more slowly with the k-mesh. The density, the spin and orbital moments and the elements' shares have a Gaussian smearing of 0.1 eV. The PAW data and the cutoff, of 528 eV, are the defaults of the DFT code."]}, "run_times": {"this_property": ["r²SCAN single point (24 atoms, 147 k-points, spin-polarised): 42 s on 8 vCPUs (Intel Xeon).", "NumPy and SciPy, dipolar sum over the spin density: 11 s on 8 vCPUs (Intel Xeon).", "r²SCAN single point with force-theorem magnetic anisotropy, continued from the converged state (24 atoms, 147 k-points, 1,176-point k-mesh for the non-self-consistent bands, spin-polarised): 5.8 min on 8 vCPUs (Intel Xeon).", "Together these used 54 vCPU-minutes."]}}